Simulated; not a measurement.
{"formula": "MgPtAu2", "space_group": "P4/mmm", "property": "optical response and colour of a metal", "method": {"name": "r²SCAN", "program": "dft", "known_error": "In our tests on 21 metals, its reflectance near 633 nm missed the measured one by 4 percentage points in the median, but by 19 to 28 in copper, TiN and AuAl₂, and in an earlier test by 38 in VN."}, "notes": ["The spectrum is that of independent particles, without local fields or spin–orbit coupling. The free electrons' damping isn't calculated, but taken as 0.1 eV. The transitions between bands are smeared by 0.1 eV, and their lifetimes, which would smooth peaks and dips, are left out.", "A reflectance is a flat surface's at normal incidence, and the colour is that of its mirror reflection in daylight. They and ε are means over polarisations. The film is free-standing and has that mean ε, and the sunlight is AM1.5G. The sphere is far smaller than the wavelength, and a value for a range is a mean over photon energy.", "r²SCAN puts the filled d bands of Au too high, so any transitions from them begin too low, in a true metal by some tenths of an eV.", "The lowest plasmon is taken as the first energy at which ε₁ rises through zero with an ε₂ under 2, or under 5 if that zero is sharp."], "values": {"unscreened_plasma_energy_of_free_electrons_eV": 5.33, "least_unscreened_plasma_energy_over_polarisations_eV": 4.27, "polarisation_of_plasmon_and_onset": "across c", "lowest_plasmon_eV": null, "interband_onset_eV": null, "reflectance_percent": {"450 nm": 58, "550 nm": 65, "633 nm": 67, "650 nm": 66}, "permittivity_at_633_nm": {"ε1": -11, "ε2": 28}, "interband_ε2": {"0.5 eV": 34, "0.75 eV": 43, "1 eV": 29, "1.25 eV": 32, "1.5 eV": 31, "2 eV": 26, "3 eV": 9.8, "5 eV": 5.3}, "plasmonic_quality_−ε1/ε2_at_633_nm": 0.38, "colour_CIELAB": {"L*": 84, "a*": 1, "b*": 7, "C*": 7}, "sunlight_absorbed_by_an_opaque_piece_percent": 36, "daylight_through_a_10_nm_film_percent": 22, "width_of_hyperbolic_range_eV": 0.0, "absorption_of_a_small_sphere_in_water_um2_per_um3": {"400 to 700 nm": 18, "700 to 1350 nm": 4.0}, "mean_interband_ε2_from_800_to_2500_nm": 36}, "structure": {"cell": {"a": 4.021, "c": 4.049}, "sites": [["Mg", "1a", 0, 0, 0], ["Pt", "1c", 0.5, 0.5, 0], ["Au", "2e", 0, 0.5, 0.5]], "relaxed_in": "r²SCAN", "starting_structure": "a calculated one from the Alexandria database"}, "ground_state": {"method": "r²SCAN", "program": "dft", "energy_above_hull_meV_per_atom": 0, "magnetic_order": "none"}, "notes_on_the_results": {"notes": ["The DFT code found the electrons' ground state again for the spectrum, with its own PAW datasets, at the structure that an earlier build had relaxed. The spectrum's ε₁ includes, at each photon energy, the part from the empty bands above those that are summed, and from the atoms' cores where their datasets allow that.", "The free electrons' plasma energy is 5.33 eV (5.8 across c and 4.3 along c). The plasmon is given for light polarised across c, where the crystal conducts best. That polarisation's ε₁ first rises through zero at 7.57 eV, but with an ε₂ of 3.5 that is too damped to count as a plasmon. With such a loss a zero counts only if its width is under a fifth of its energy, and this one's width is more than that energy. That polarisation has no plasmon up to 24 eV.", "Up to 8 eV, the mean ε₂ of the transitions between bands has a local peak of 57 at 0.6 eV. For light polarised across c, the ε₂ of the transitions between bands is already over 1 at 0.3 eV, the lowest energy that is looked at, so no onset is given.", "The absorption of a small sphere of it in water has no strong, clear peak between 0.5 and 5 eV, but rises to 90 μm² per μm³ by 5 eV. The sphere's plasmon needs ε₁ near −3.5 and a small ε₂.", "From 0.64 eV to 1.81 eV, ε₁ is negative for one polarisation and positive for another, and that is the widest of several such stretches. But to count as hyperbolic it has to be larger in size than ε₂ in both, and no such range is 0.05 eV wide. Within that stretch it comes nearest at 0.84 eV, where ε is −45 + 46i across c and 22 + 18i along c."]}, "run_times": {"this_property": ["r²SCAN single point with independent-particle optics (4 atoms, 896 k-points, 28 empty bands, k·p interpolation between 448 of the k-points): 40 s on 16 vCPUs (Intel Xeon)."]}}